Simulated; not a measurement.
{"formula": "Mg2O(SO4)", "space_group": "C2/m", "property": "Bader charges", "method": {"name": "r²SCAN, with Bader's analysis of the density", "program": "our DFT code", "known_error": "In our tests on over 100 crystals, our DFT code's and VASP's mean charges of an element differed by 0.01 e in the median, and by about 0.3 e at most, in perchlorates, where our DFT code's match a calculation with all the electrons."}, "notes": ["Sites are numbered by element in the order of the structure's list, and are given only where an element's atoms differ by 0.05 e or more.", "A Bader charge is not an oxidation state: in a salt it's usually smaller, and in an alloy it also counts how the atoms share the space.", "Our own script averages the atoms' charges, and gives any maximum of the density on a bond between two like atoms of a non-metal or metalloid to those atoms.", "The remaining notes are on the crystal's structure and ground state.", "The gap in r²SCAN is typically 20 to 30% too narrow, by our tests."], "values": {"mean_charges_e": {"Mg": 1.77, "S": 4.12, "O": -1.53}, "charges_of_unlike_sites_e": {"O1": -1.68, "O2": -1.48, "O3": -1.49, "O4": -1.5}, "mean_basin_volumes_Å3": {"Mg": 5.0, "S": 3.4, "O": 16.7}}, "structure": {"cell": {"a": 9.616, "b": 6.316, "c": 7.85, "beta": 122.18}, "sites": [["Mg", "4e", 0.25, 0.25, 0], ["Mg", "4i", 0.0714, 0, 0.2095], ["S", "4i", 0.3839, 0, 0.7054], ["O", "4i", 0.1578, 0, 0.0384], ["O", "4i", 0.2666, 0, 0.4891], ["O", "4i", 0.2977, 0, 0.8158], ["O", "8j", -0.0089, 0.3095, 0.7639]], "relaxed_in": "r²SCAN", "starting_structure": "a calculated one from the Open Quantum Materials Database"}, "ground_state": {"method": "r²SCAN", "program": "our DFT code", "energy_above_hull_meV_per_atom": 50, "magnetic_order": "none"}, "notes_on_the_results": {"notes": ["The basins leave out 4% of the cell, where the density is under 0.001 electrons per bohr³."]}, "run_times": {"this_property": ["Our DFT code, r²SCAN single point with Bader charges (16 atoms, 192 k-points): 11 s on 16 vCPUs (AMD EPYC)."]}}